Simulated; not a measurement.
{"formula": "LaHfZn17", "space_group": "R3m", "property": "orbital make-up of the electronic states", "method": {"name": "r²SCAN, with Löwdin's projections of the states", "program": "our DFT code", "known_error": "In our tests on 61 crystals, our DFT code and VASP agreed within 0.05 eV on a centre and 1 point on a share nine times in ten, but another choice of orbitals often changes a share by 10 to 60% of itself, and typically moves a centre by 0.1 eV, or by 0.3 for an early metal's d and 0.7 for a metal's p."}, "notes": ["Our DFT code projects the states on free atoms' orbitals, made orthogonal by Löwdin's method, and our own script averages over energy, so counts and shares are approximate.", "A shell's centre is the mean energy of the middle 80% of its filled states, over all its element's atoms, and its marks are the means around their 10% and 90% points. Its count includes its share of the bonds, so a formally empty shell has one too.", "In our tests against measurement (in arXiv:1505.05245 and arXiv:2007.11150), r²SCAN put the d states of Zn and Cd 1.6 to 3.2 eV too high.", "Energies are from the Fermi level, and states are counted down to −12 eV, or −17 for La 5d, Hf 5d and Zn 3d. A shell may have gaps between its marks, so its centre is a mean and needn't be a level. Weight in a distant band can pull a mark far out, and the centre too.", "Densities of states are of both spins, and are converged to about 5%, except beside narrow peaks and in dips. Those at the Fermi level are averaged over about 0.1 eV, so beside a steep edge they take in its tail.", "The d shell of La is wide enough to take in part of the neighbours' states, so its weight in the filled states and at the Fermi level can be too high.", "The f shell of La is empty in the free atom, so its count is mixed in from other states, and its weight in the filled states and at the Fermi level depends much on the projection.", "These states are calculated without spin–orbit coupling, which would split Hf 5d."], "caution": "Some of these results are doubtful; see the notes after them.", "structure": {"cell": {"a": 8.852, "c": 12.933}, "sites": [["La", "3a", 0, 0, 0.0004], ["Hf", "3a", 0, 0, 0.3325], ["Zn", "3a", 0, 0, 0.5584], ["Zn", "3a", 0, 0, 0.7572], ["Zn", "9b", 0.1681, 0.8319, 0.1483], ["Zn", "9b", 0.1702, 0.8298, 0.4991], ["Zn", "9b", 0.1768, 0.8232, 0.8456], ["Zn", "18c", 0.0399, 0.3684, 0.3308]], "relaxed_in": "r²SCAN", "starting_structure": "a calculated one from the Alexandria database"}, "values": {"filled_shells": {"La 5d": {"electrons_per_atom": 3.5, "centre_eV": -2.34, "lower_mark_eV": -7.0, "upper_mark_eV": -0.5}, "La 4f": {"electrons_per_atom": 0.2, "centre_eV": -1.93, "lower_mark_eV": -6.7, "upper_mark_eV": -0.3}, "Hf 5d": {"electrons_per_atom": 3.9, "centre_eV": -2.07, "lower_mark_eV": -6.2, "upper_mark_eV": -0.5}, "Zn 3d": {"electrons_per_atom": 10.0, "centre_eV": -7.88, "lower_mark_eV": -8.6, "upper_mark_eV": -7.3}}, "states_at_the_fermi_level_per_eV_per_atom": 0.18, "mean_states_per_eV_per_atom_in_ranges_from_the_fermi_level": {"−1.5 to 0 eV": 0.32, "−0.3 to 0 eV": 0.2, "0 to 0.3 eV": 0.21, "0 to 1.5 eV": 0.28}, "shares_at_the_fermi_level_percent": {"Hf 5d": 19, "La 5d": 16, "Zn 3d": 2, "La 4f": 2, "the rest": 60}, "states_at_the_fermi_level_per_eV_per_atom_of_its_element": {"La 5d": 0.56, "La 4f": 0.066, "Hf 5d": 0.65, "Zn 3d": 0.005}}, "ground_state": {"method": "r²SCAN", "program": "our DFT code", "energy_above_hull_meV_per_atom": 40, "magnetic_order": "none"}, "notes_on_the_results": {"notes": ["Within 1.5 eV of the Fermi level the density of states, per eV and atom and averaged over about 0.1 eV, is highest (0.52) at the upper end of that range. Within 1.5 eV of the Fermi level it is lowest (0.17) at −0.05 eV.", "The rest of the states lies in shells that aren't named, such as most elements' outer s, or in no orbital, as between the atoms. At the Fermi level it is so large that the named shells are a poor description. Most metals' empty p shells aren't projected on, so their neighbours' counts and shares take in part of that weight."]}, "run_times": {"this_property": ["Our DFT code, r²SCAN single point with density of states (19 atoms, 6×6×6 k-mesh, 10×10×10 k-mesh for the density of states): 2.6 min on 16 vCPUs (Intel Xeon)."]}}